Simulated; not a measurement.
{"formula": "Ca2NiAl4Sn2", "space_group": "I4/mmm", "property": "Mössbauer parameters", "of": {"nucleus": "119Sn"}, "method": {"name": "r²SCAN", "program": "dft", "known_error": "In our tests its isomer shifts missed 27 measured ones by 0.12 mm/s on average, and its splittings were typically a quarter off, and too large for tin(II)."}, "notes": ["The parameters are for atoms at rest. Velocities are for the γ ray of 23.87 keV. The splitting has the sign of eQVzz, for the excited level's tabulated quadrupole moment Q of −132 mb (Stone, IAEA, INDC(NDS)-0833, 2021).", "The isomer shift is against CaSnO₃ or SnO₂, from the density at the nucleus by a straight line that is fitted to the measured shifts of 27 sites. How well it ranks similar crystals hasn't been tested.", "Spin–orbit coupling is left out, which can move the gradients at and beside Sn. In our tests it moved some heavy elements' by next to nothing, and Bi's in Bi₂Se₃ by over half."], "values": {"sites": {"Sn": {"isomer_shift_mm_per_s": 1.92, "quadrupole_splitting_mm_per_s": -0.18, "Vzz_1e21_V_per_m2": 2.18, "asymmetry": 0, "Vzz_axis": "along c"}}}, "structure": {"cell": {"a": 4.305, "c": 20.489}, "sites": [["Ca", "4e", 0, 0, 0.1823], ["Ni", "2a", 0, 0, 0], ["Al", "8g", 0, 0.5, 0.063], ["Sn", "4e", 0, 0, 0.3444]], "relaxed_in": "r²SCAN", "starting_structure": "a calculated one, made by putting other elements into a structure from the Materials Project or the Crystallography Open Database and relaxing it with the learned potential PET-OMat"}, "ground_state": {"method": "r²SCAN", "program": "dft", "energy_above_hull_meV_per_atom": 21, "magnetic_order": "none"}, "notes_on_the_results": {"notes": ["At Sn, a coarser mesh of k-points changes the quadrupole splitting by 0.01 mm/s.", "By Löwdin's projections, Sn's valence shell holds 1.32 s and 3.16 p electrons, of which the p orbital along the axis of Vzz holds 1.09 electrons, and the two across it 1.03 each on average. These counts move charge from anions to cations, so they compare only between sites with like neighbours, and to about 0.03 electron. In our tests an imbalance of under 0.2 electron followed the gradient poorly. In a few test crystals an s electron was worth about +3.6 mm/s of shift, and a p electron −0.4."]}, "run_times": {"this_property": ["r²SCAN single point with electric field gradients (9 atoms, 2,048 k-points): 14 s on 16 vCPUs (AMD EPYC).", "r²SCAN single point with electric field gradients (9 atoms, 1,125 k-points): 24 s on 4 vCPUs (AMD EPYC).", "r²SCAN single point (9 atoms, 512 k-points): 21 s on 4 vCPUs (AMD EPYC).", "Together these used 6.7 vCPU-minutes."]}}